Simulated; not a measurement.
{"series": "Permittivity and gap: anatase TiO₂ with n times 1 Bi for Ti and 1 interstitial H, in the lowest arrangement found, stress-free", "what_changes": "the share", "about": "These values are gathered from the members' own records, and the series may have further members that aren't given here. A pair of members is compared in the methods that have both. The methods disagree on it if two put it in opposite orders, each by more than any stated margin, and it's otherwise too close to tell if one is within that margin. Signs are counted likewise. A percentage is null where the mean size is within the margin. Agreement between methods doesn't show that they're right.", "quantities": [{"quantity": "1000 over the mean static permittivity", "methods_and_checks": [{"for": ["n = 0"], "about": "DFT in VASP at 0 K, in small ordered cells, from structures that the learned potential PET-MAD proposed. Each functional has its own relaxations. A ferroelectric cell's permittivity is that of one frozen domain. So a dopant or strain that makes it more polar can lower it here, and yet raise it at room temperature, by bringing the Curie point nearer. No such permittivity has a check against measurements. Of the checks against measurements that bear on such cells, r²SCAN+rVV10 passed 1 and missed 2, as the members' records say."}, {"for": ["n = 1 in 16 formula units, Ti₁₅BiHO₃₂", "n = 1 in 8 formula units, Ti₇BiHO₁₆"], "about": "DFT in VASP at 0 K, in small ordered cells, from structures that the learned potential PET-MAD proposed. Each functional has its own relaxations. A ferroelectric cell's permittivity is that of one frozen domain. So a dopant or strain that makes it more polar can lower it here, and yet raise it at room temperature, by bringing the Curie point nearer. No such permittivity has a check against measurements. Of the checks against measurements that bear on such cells, r²SCAN+rVV10 passed 1 and missed 3, as the members' records say. It missed the check of changes with doping and alloying. A doped cell is one arrangement in one shape of cell, either of which can decide the sign of a change."}], "members": [{"member": "n = 0", "r²SCAN+rVV10": 21.0, "PBEsol": 19.3, "LDA": 22.4}, {"member": "n = 1 in 16 formula units, Ti₁₅BiHO₃₂", "note": "By formal charges, its ions' shifts give a polarisation in µC/cm² of 3.1 in r²SCAN+rVV10, 3.5 in PBEsol and 4.4 in the LDA.", "r²SCAN+rVV10": 23.1, "PBEsol": 21.3, "LDA": 25.0}, {"member": "n = 1 in 8 formula units, Ti₇BiHO₁₆", "note": "By formal charges, its ions' shifts give a polarisation in µC/cm² of 7.2 in r²SCAN+rVV10, 7.1 in PBEsol and 7.4 in the LDA. Its own record lists a doubt.", "r²SCAN+rVV10": 25.1, "PBEsol": 20.5, "LDA": 29.3}], "agreement": {"margin": 0.4, "all methods": {"on_each_member's_sign": {"agree": 3, "disagree": 0}, "on_each_pair's_order": {"agree": 2, "disagree": 1}}, "PBEsol against r²SCAN+rVV10": {"on_each_member's_sign": {"agree": 3, "disagree": 0}, "on_each_pair's_order": {"agree": 2, "disagree": 1}, "mean_difference": -2.7, "mean_absolute_difference_as_percent_of_the_mean_size": 11.7, "mean_absolute_difference_in_changes_between_members_as_percent_of_their_mean_size": 70.7}, "LDA against r²SCAN+rVV10": {"on_each_member's_sign": {"agree": 3, "disagree": 0}, "on_each_pair's_order": {"agree": 3, "disagree": 0}, "mean_difference": 2.5, "mean_absolute_difference_as_percent_of_the_mean_size": 10.8, "mean_absolute_difference_in_changes_between_members_as_percent_of_their_mean_size": 68.3}}}, {"quantity": "the permittivity between fields of ±1 MV/cm along the most polarisable axis", "methods_and_checks": [{"for": ["n = 0"], "about": "DFT in VASP at 0 K, in small ordered cells, from structures that the learned potential PET-MAD proposed. Each functional has its own relaxations. Of the checks against measurements that bear on such cells, r²SCAN+rVV10 passed none and missed 1, as the members' records say."}, {"for": ["n = 1 in 16 formula units, Ti₁₅BiHO₃₂", "n = 1 in 8 formula units, Ti₇BiHO₁₆"], "about": "DFT in VASP at 0 K, in small ordered cells, from structures that the learned potential PET-MAD proposed. Each functional has its own relaxations. Of the checks against measurements that bear on such cells, r²SCAN+rVV10 passed none and missed 1, as the members' records say. A doped cell is one arrangement in one shape of cell, either of which can decide the sign of a change."}], "members": [{"member": "n = 0", "r²SCAN+rVV10": 57.3, "PBEsol": 62.6, "LDA": 53.1}, {"member": "n = 1 in 16 formula units, Ti₁₅BiHO₃₂", "r²SCAN+rVV10": 54.4, "PBEsol": 59.5, "LDA": 48.2}, {"member": "n = 1 in 8 formula units, Ti₇BiHO₁₆", "note": "Its own record lists a doubt.", "r²SCAN+rVV10": 52.4, "PBEsol": 65.7, "LDA": 41.2}], "agreement": {"margin": 1.6, "all methods": {"on_each_member's_sign": {"agree": 3, "disagree": 0}, "on_each_pair's_order": {"agree": 1, "disagree": 2}}, "PBEsol against r²SCAN+rVV10": {"on_each_member's_sign": {"agree": 3, "disagree": 0}, "on_each_pair's_order": {"agree": 1, "disagree": 2}, "mean_difference": 7.9, "mean_absolute_difference_as_percent_of_the_mean_size": 14.4, "mean_absolute_difference_in_changes_between_members_as_percent_of_their_mean_size": 167.3}, "LDA against r²SCAN+rVV10": {"on_each_member's_sign": {"agree": 3, "disagree": 0}, "on_each_pair's_order": {"agree": 3, "disagree": 0}, "mean_difference": -7.2, "mean_absolute_difference_as_percent_of_the_mean_size": 13.2, "mean_absolute_difference_in_changes_between_members_as_percent_of_their_mean_size": 142.9}}}, {"quantity": "the gap, in eV", "methods_and_checks": [{"for": ["n = 0"], "about": "DFT in VASP at 0 K, in small ordered cells, from structures that the learned potential PET-MAD proposed. Each functional has its own relaxations, but for the hybrids and any G₀W₀, which are on the r²SCAN+rVV10 structures. Of the checks against measurements that bear on such cells, HSE06 passed 1 and missed none, as the members' records say."}, {"for": ["n = 1 in 16 formula units, Ti₁₅BiHO₃₂", "n = 1 in 8 formula units, Ti₇BiHO₁₆"], "about": "DFT in VASP at 0 K, in small ordered cells, from structures that the learned potential PET-MAD proposed. Each functional has its own relaxations, but for the hybrids and any G₀W₀, which are on the r²SCAN+rVV10 structures. Of the checks against measurements that bear on such cells, HSE06 passed 1 and missed none, as the members' records say. A doped cell is one arrangement in one shape of cell, either of which can decide the sign of a change."}], "members": [{"member": "n = 0", "r²SCAN+rVV10": 2.55, "PBEsol": 2.14, "LDA": 2.11, "HSE06": 3.69, "dielectric-dependent hybrid": 3.5, "G₀W₀": 3.91}, {"member": "n = 1 in 16 formula units, Ti₁₅BiHO₃₂", "r²SCAN+rVV10": 1.59, "PBEsol": 1.34, "LDA": 1.26, "HSE06": 2.49, "dielectric-dependent hybrid": 2.49}, {"member": "n = 1 in 8 formula units, Ti₇BiHO₁₆", "note": "Its own record lists a doubt.", "r²SCAN+rVV10": 2.04, "PBEsol": 1.67, "LDA": 1.69, "HSE06": 2.99, "dielectric-dependent hybrid": 2.96}], "agreement": {"margin": 0.02, "all methods": {"on_each_member's_sign": {"agree": 3, "disagree": 0}, "on_each_pair's_order": {"agree": 3, "disagree": 0}}, "PBEsol against r²SCAN+rVV10": {"on_each_member's_sign": {"agree": 3, "disagree": 0}, "on_each_pair's_order": {"agree": 3, "disagree": 0}, "mean_difference": -0.343, "mean_absolute_difference_as_percent_of_the_mean_size": 16.7, "mean_absolute_difference_in_changes_between_members_as_percent_of_their_mean_size": 16.7}, "LDA against r²SCAN+rVV10": {"on_each_member's_sign": {"agree": 3, "disagree": 0}, "on_each_pair's_order": {"agree": 3, "disagree": 0}, "mean_difference": -0.373, "mean_absolute_difference_as_percent_of_the_mean_size": 18.1, "mean_absolute_difference_in_changes_between_members_as_percent_of_their_mean_size": 11.5}, "HSE06 against r²SCAN+rVV10": {"on_each_member's_sign": {"agree": 3, "disagree": 0}, "on_each_pair's_order": {"agree": 3, "disagree": 0}, "mean_difference": 0.997, "mean_absolute_difference_as_percent_of_the_mean_size": 48.4, "mean_absolute_difference_in_changes_between_members_as_percent_of_their_mean_size": 25.0}, "dielectric-dependent hybrid against r²SCAN+rVV10": {"on_each_member's_sign": {"agree": 3, "disagree": 0}, "on_each_pair's_order": {"agree": 3, "disagree": 0}, "mean_difference": 0.923, "mean_absolute_difference_as_percent_of_the_mean_size": 44.8, "mean_absolute_difference_in_changes_between_members_as_percent_of_their_mean_size": 5.2}}}]}